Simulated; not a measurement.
{"what": "The least recoil energy that knocks SiHCl₂ off a surface, as in sputtering and in the ion step of plasma atomic layer etching", "surface": "Si(100)-(2×1), with one H on each dimer atom, then modified (added HCl: 3 in the cell, or 2.5 per nm²)", "kick": "It's given to the group SiHCl₂, led by its Si, along the outward normal. All its atoms get the same velocity, whereas a real collision usually hits one. Of a recoil of the Si alone, only 28% would be the motion of the group as a whole, so its threshold could be quite different.", "series": "Other records change the material, its ending, the modifier, its coverage, the kicked atoms or the angle.", "method": "Born–Oppenheimer molecular dynamics in plane-wave PAW DFT, with r²SCAN in VASP, a cutoff of 400 eV and no dipole correction. It has a shifted 2×2 mesh, Gaussian smearing of 0.08 eV, whose free energy it follows, and the PAW files Cl, H and Si.", "search": "The kicked atoms are given one common velocity, and the rest start still, at 0 K. Velocity Verlet moves them on VASP's forces, with no thermostat and a time step that keeps each move under about 0.1 Å. As bonds stretch, the electrons are solved again from spin-polarised starts, and a lower state is taken. A trial near the threshold then goes back to about where that state became the lower. The energy that it still gains is added to the outward motion of the kicked atoms and their ligands. A trial ends once the leading atom has turned back, or has come clear, with whatever it carries, by 2.5 Å more than the covalent radii's sum and at least 4 Å, or by 0.8 Å less once it's over the whole slab and pulled by under 0.2 eV/Å. One that does neither in 1.6 ps or 700 steps, or that nears the slab's next image, counts as not leaving. One that is clear counts as leaving if it has energy to spare. That is its kinetic energy along the normal, less the binding that remains and the numerical drift of the total energy, of which a hot molecule, or one with atoms that weren't kicked, is charged only its rise's share. The binding comes from the slab and the fragment calculated apart, each neutral and as it stands. Kicks are tried until one that takes it off and one that doesn't lie within 6%. That assumes that a stronger kick never does less, which can fail where the atom runs into others or can take them with it. Where that seemed likely, a weaker kick was tried too.", "limits": "This is one site and one direction, and counts only the first flight. What leaves is taken to be neutral, and the electrons stay in their lowest state that was found. Their total spin is free to change, which a real flight may be too quick for, and would then cost more. There are no vibrations, which would spread the threshold, and no spin–orbit coupling, which would lower it for a heavy open-shell atom. It isn't the ion energy at which sputtering begins, since an ion passes on only part of its energy, and that has to be turned outwards.", "check_against_measurements": "Three thresholds in r²SCAN were checked against electron-beam damage. A threshold's largest part is the energy to free an atom, which was checked by 24 elements' cohesive energies, without zero-point or spin–orbit terms. In r²SCAN those are a mean of 0.36 eV (6%) off, and the differences between elements 0.51 eV (25%), of which 94% have the right sign. The three thresholds meet the marks that were set beforehand, but those differences miss theirs, of 20%, so a comparison between elemental solids is rough. Si's own cohesive energy is 4.67 eV, 0.2% over its sublimation enthalpy at 298 K (CODATA, 1989). Its bonds to other elements weren't checked.", "slab": "Cl₃H₂₇Si₅₆, over 118 Å². The slab was cut from the bulk crystal, with 7 atomic layers and an H-capped back. The lowest 2 layers and their H are held. Of the surface before its modification: This is the flat monohydride, whereas a wafer that was last cleaned in HF is rougher and richer in H. The modified layer is the lowest, in r²SCAN+rVV10 in our DFT code, of those that learned potentials proposed after 4,594 trial structures. A plasma leaves a layer that is less ordered, and often thicker. Its lattice is r²SCAN+rVV10's, from our DFT code. Its free atoms were relaxed in r²SCAN in VASP, to a largest force of 0.04 eV/Å.", "threshold_in_r²SCAN": {"eV": 4.2, "between_eV": [4.129, 4.356], "found": "where the spare energy vanishes, by interpolation", "the_Si_leaves_just_above_it_as": "SiHCl₂", "ratio_to_the_frozen_removal_energy": 1.45}, "the_kicked_atoms": {"about": "In r²SCAN, before the kick. Bonds are judged by distance, up to 1.25 times the covalent radii's sum, but none is counted between a compound's cations, and only one for an H on a non-metal. Bader's charges scatter by about 0.1 e between like atoms, and divide a bond between the host's own atoms unreliably.", "kicked_mass_Da": 100.0, "depth_of_the_Si_under_the_highest_atom_Å": 1.08, "bonds_to_the_rest_Å": {"Si–Si": [2.33]}, "bonds_within_the_group_Å": {"Si–Cl": [2.05, 2.06], "Si–H": [1.48]}, "Bader_charges_e": {"the_kicked_Si": 1.83, "the_whole_group": -0.27, "mean_of_the_atoms_that_hold_it": {"Si": 0.13}}, "the_slab's_gap_on_these_k_points_eV": 1.88}, "frozen_removal_energy": {"about": "The energy to take the kicked atoms far away with every atom frozen, theirs and the slab's, as single points on the r²SCAN structure. The slab and the free atoms are each neutral, and each the lowest that a few starting spins led to. The other methods start from r²SCAN's electronic states, and only rVV10 has long-range dispersion. Nothing relaxes, so it's more than a desorption energy.", "eV": {"r²SCAN": 2.9, "r²SCAN+rVV10": 3.16, "PBEsol": 2.98, "RPBE": 2.44, "HSE06": 2.87}, "the_methods": "agree that it costs energy", "spread_eV": 0.72, "spread_%_of_r²SCAN's": 24.8, "moments_in_r²SCAN_μB": {"free SiHCl₂": 1, "the slab that is left": 1.0}}, "trials_in_r²SCAN": [{"kick_eV": 4.129, "outcome": "SiHCl₂ comes clear, but would fall back", "after_fs": 214, "steps_calculated": 98, "highest_rise_of_the_group's_centre_Å": 2.56, "kinetic_energy_along_the_normal_eV": 0.02, "binding_that_remains_eV": 0.1, "spare_eV": -0.03, "gained_by_changes_of_spin_state_eV": 0.04, "drift_of_the_total_energy_%_of_the_kick": -1.3}, {"kick_eV": 4.356, "outcome": "SiHCl₂ leaves", "after_fs": 190, "steps_calculated": 87, "highest_rise_of_the_group's_centre_Å": 2.7, "kinetic_energy_along_the_normal_eV": 0.11, "binding_that_remains_eV": 0.09, "spare_eV": 0.07, "gained_by_changes_of_spin_state_eV": 0.04, "drift_of_the_total_energy_%_of_the_kick": -1.3}], "the_slowest_flight_that_left": {"about": "In r²SCAN, after the kick of 4.356 eV. The rise, the kinetic energy and the pull are along the normal, for the centre of mass of the kicked atoms with any ligands that hung on them, less any that have broken away. Their moment is that within the PAW spheres, which hold only part of it.", "columns": ["fs", "rise_Å", "kinetic_energy_eV", "the_cell's_potential_energy_eV", "pull_back_eV_per_Å", "moment_μB"], "rows": [[18.39, 0.52, 3.69, 0.52, 1.91, 0.0], [38.19, 1.01, 2.7, 1.08, 2.03, 0.0], [62.39, 1.5, 1.73, 1.93, 1.84, 0.0], [95.39, 2.01, 0.84, 3.04, 1.68, 0.0], [152.59, 2.51, 0.18, 3.41, 0.59, 0.38]], "hardest_pull_eV_per_Å": 2.05, "at_a_rise_of_Å": 0.85, "as_SiHCl₂_comes_clear": {"angle_from_the_normal_deg": 55, "kinetic_energy_of_its_sideways_motion_eV": 0.22, "kinetic_energy_of_its_rotation_and_vibration_eV": 0.09, "kinetic_energy_of_the_slab_eV": 0.59, "largest_move_of_an_atom_of_the_slab_Å": 0.31}}, "tests_of_the_method": {"The frozen removal energy in r²SCAN on a Γ-centred 3×3 mesh": {"eV": 2.9, "difference_eV": 0.0, "difference_%": 0.0}}, "structure": {"about": "In Å, with atoms counted from 0.", "cell": [[10.872, 0.0, 0.0], [0.0, 10.872, 0.0], [0.0, 0.0, 26.2]], "symbols": ["Si", "Si", "Si", "Si", "Si", "Si", "Si", "Si", "Si", "Si", "Si", "Si", "Si", "Si", "Si", "Si", "H", "H", "H", "H", "H", "H", "H", "H", "H", "H", "H", "H", "H", "H", "H", "H", "Si", "Si", "Si", "Si", "Si", "Si", "Si", "Si", "Si", "Si", "Si", "Si", "Si", "Si", "Si", "Si", "Si", "Si", "Si", "Si", "H", "Si", "Si", "Si", "Si", "Si", "Si", "Si", "Si", "Si", "Si", "Si", "Si", "Si", "Si", "Si", "Si", "Si", "Si", "Si", "Si", "H", "H", "H", "H", "H", "H", "H", "Cl", "H", "Cl", "H", "H", "Cl"], "positions": [[5.436, 5.436, 2.928], [8.154, 8.154, 2.928], [5.436, 0.0, 2.928], [8.154, 2.718, 2.928], [0.0, 5.436, 2.928], [2.718, 8.154, 2.928], [0.0, 0.0, 2.928], [2.718, 2.718, 2.928], [9.513, 6.795, 4.287], [1.359, 9.513, 4.287], [9.513, 1.359, 4.287], [1.359, 4.077, 4.287], [4.077, 6.795, 4.287], [6.795, 9.513, 4.287], [4.077, 1.359, 4.287], [6.795, 4.077, 4.287], [4.63, 4.63, 2.006], [6.242, 6.242, 2.006], [7.348, 7.348, 2.006], [8.959, 8.959, 2.006], [4.632, 10.068, 2.0], [6.239, 0.804, 2.0], [7.35, 1.914, 2.0], [8.957, 3.522, 2.0], [0.804, 6.239, 2.0], [10.068, 4.632, 2.0], [3.522, 8.957, 2.0], [1.914, 7.35, 2.0], [0.806, 0.806, 2.006], [10.066, 10.066, 2.006], [1.912, 1.912, 2.006], [3.524, 3.524, 2.006], [8.16, 5.418, 5.64], [0.014, 8.153, 5.64], [8.145, 0.022, 5.645], [10.864, 2.736, 5.645], [1.36, 6.796, 7.028], [4.081, 9.508, 7.043], [1.383, 1.387, 6.964], [4.052, 4.039, 6.984], [-0.023, 5.474, 8.411], [2.714, 8.143, 8.416], [0.045, 0.045, 8.305], [2.708, 2.703, 8.387], [4.141, 6.766, 9.722], [6.867, 9.432, 9.698], [4.005, 1.274, 9.748], [6.828, 4.189, 9.729], [2.683, 5.497, 11.045], [5.954, 7.659, 10.948], [2.785, -0.194, 11.089], [-0.506, 8.652, 10.932], [3.738, -1.197, 11.643], [13.607, -0.006, 5.647], [5.441, 2.701, 5.65], [13.578, -5.44, 5.649], [16.291, -2.713, 5.639], [6.796, 1.364, 7.053], [9.509, 4.077, 7.046], [6.769, -4.104, 6.951], [9.536, -1.326, 6.959], [5.454, -0.02, 8.425], [8.159, 2.72, 8.441], [5.406, -5.48, 8.302], [8.152, -2.716, 8.221], [9.57, 1.329, 9.742], [12.216, 4.087, 9.73], [9.443, -3.98, 9.702], [12.172, -1.344, 9.72], [8.662, -0.513, 10.911], [10.789, 2.819, 11.091], [7.687, -4.881, 10.947], [7.997, -0.029, 13.088], [2.131, 0.489, 12.231], [11.559, 2.146, 12.161], [9.811, 3.744, 11.731], [12.671, 6.423, 11.808], [5.59, -2.835, 12.342], [-0.161, 8.283, 12.335], [8.059, -5.249, 12.341], [3.725, 4.394, 12.459], [4.803, -8.773, 10.68], [9.562, 0.745, 14.166], [7.49, -1.194, 13.842], [6.034, 3.405, 10.699], [6.479, 1.355, 13.038]], "held_atoms": [0, 1, 2, 3, 4, 5, 6, 7, 8, 9, 10, 11, 12, 13, 14, 15, 16, 17, 18, 19, 20, 21, 22, 23, 24, 25, 26, 27, 28, 29, 30, 31], "kicked_atoms": [72, 82, 83, 85], "direction_of_the_kick": [0, 0, 1], "moves_of_over_0.2_Å_by_the_end_of_the_trial_at_4.356_eV": {"Si 45": [-0.03, 0.05, 0.23], "Si 51": [0.02, 0.04, 0.22], "H 52": [0.01, 0.19, 0.18], "Si 64": [0.0, 0.04, 0.22], "Si 65": [0.01, 0.1, 0.19], "Si 67": [0.0, 0.02, 0.24], "Si 70": [0.04, 0.18, 0.14], "Si 72": [0.13, -0.49, 2.55], "H 74": [-0.02, 0.23, 0.21], "H 75": [0.04, 0.23, 0.05], "H 77": [-0.12, -0.06, 0.17], "H 78": [0.04, 0.07, 0.23], "Cl 82": [0.44, -0.96, 2.29], "H 83": [0.26, -0.7, 2.2], "Cl 85": [0.09, -0.68, 3.23]}}, "run_times": ["r²SCAN relaxation in VASP (86 atoms): 335 s on 32 vCPUs (Intel Xeon).", "single point in VASP (r²SCAN), 6 runs (82 to 86 atoms): 70 to 572 s each on 32 vCPUs (AMD EPYC).", "single points of a free atom or molecule in VASP, in several spin states (r²SCAN), 3 runs (4 atoms): 54 to 130 s each on 16 vCPUs (AMD EPYC, Intel Xeon).", "a leg of a r²SCAN trajectory in VASP, 3 runs (86 atoms): 924 to 4,627 s each on 32 vCPUs (AMD EPYC, Intel Xeon).", "single points in VASP (r²SCAN, r²SCAN+rVV10, PBEsol, RPBE), 2 runs (82 to 86 atoms): 167 to 444 s each on 32 vCPUs (AMD EPYC).", "single points of a free atom or molecule in VASP, in several spin states (r²SCAN, r²SCAN+rVV10, PBEsol, RPBE) (4 atoms): 84 s on 16 vCPUs (Intel Xeon).", "r²SCAN single point in VASP, with Bader's charges by critic2 (86 atoms): 189 s on 32 vCPUs (AMD EPYC).", "single points in VASP (r²SCAN, HSE06), 2 runs (82 to 86 atoms): 571 to 1,404 s each on 32 vCPUs (AMD EPYC, Intel Xeon).", "single points of a free atom or molecule in VASP, in several spin states (r²SCAN, HSE06) (4 atoms): 73 s on 16 vCPUs (Intel Xeon)."]}